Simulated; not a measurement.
{"formula": "MgTi2MnIr2Al2", "space_group": "P-4m2", "property": "magnetocrystalline anisotropy and orbital moments", "method": {"name": "r²SCAN with spin–orbit coupling, in the projected form, by second variation, summed by tetrahedra", "program": "dft", "known_error": "On 20 ferromagnetic metals in our tests, given their measured structures and orders, it had the measured easy direction for 16 and the anisotropy constant within a factor of two for 10, but another order can reverse its sign. r²SCAN has no unique form for spins that can tilt. On 60 random magnets with small cells, in the DFT code but with smearing, older PAW data and coarser k-meshes, the spin–orbit part in its multicollinear form, which we trust less, differed from the projected form's by a median of 21%, and had the other sign for 6. In the projected form, second variation came within 10% of self-consistent runs for 56 of the 58 of those that had both."}, "notes": ["In the calculated order, spins are opposed in all of the Mn–Mn pairs at 4.38 Å and in none at 6.16 Å. The real crystal's pattern can be another.", "With so heavy an element, second variation can be a third off a self-consistent result.", "The anisotropy is for 0 K, and includes the dipolar energy. We haven't tested the orbital moments against measurements.", "An element's sites are numbered as they come in the structure.", "The remaining notes are on the crystal's structure and ground state.", "r²SCAN can give a metal moments that are too large, or that the real one lacks, and can choose the wrong order."], "values": {"anisotropy_constant_MJ_per_m3": 0.97, "anisotropy_energy_meV_per_magnetic_atom": 0.71, "easy_axis": "c", "direction_is_clear_of_the_k_point_error": true, "orbital_moments_μB": {"spins along c": {"Mn": 0.031, "Ir1": 0.0}, "spins along a": {"Mn": 0.034, "Ir1": 0.008}}}, "structure": {"cell": {"a": 4.379, "c": 6.158}, "sites": [["Mg", "1a", 0, 0, 0], ["Ti", "2g", 0, 0.5, 0.2554], ["Mn", "1c", 0.5, 0.5, 0.5], ["Ir", "1b", 0.5, 0.5, 0], ["Ir", "1d", 0, 0, 0.5], ["Al", "2g", 0, 0.5, 0.7439]], "relaxed_in": "r²SCAN", "starting_structure": "a calculated one from the Open Quantum Materials Database"}, "ground_state": {"method": "r²SCAN", "program": "dft", "energy_above_hull_meV_per_atom": 13, "magnetic_order": "antiferromagnetic"}, "notes_on_the_results": {"notes": ["Spin–orbit coupling is added to the collinear state by second variation. In r²SCAN the spin moments within atomic spheres are Mn ±3.74, Ir1 ±0.07 μB.", "The easy axis is c. Spins at right angles to it, along a, cost 0.71 meV per magnetic atom more, so K = 0.97 MJ/m³, to within about 0.03 from the k-points and how they are summed.", "In meV per magnetic atom, the energy along a less that along c is made of +0.70 from spin–orbit coupling in second variation with smearing, −0.01 from removing the smearing and +0.02 from the dipolar fields between the atoms (without a sample's shape). Half the change in each element's spin–orbit energy is Mg +0.00, Ti +0.02, Mn +0.03, Ir +0.58, Al +0.00. That splits what two elements cause together equally between them, and would add up to the first part if second order were exact.", "Orbital moments are means over a site's atoms, projected on orthogonalised (Löwdin) atomic orbitals, in second variation, and positive where parallel to the atom's spin.", "The dipolar part is summed over the spin density of the run without spin–orbit coupling. It leaves out each atom's field on itself, taking an atom to be all the points that lie nearest to it.", "In its projected form, r²SCAN sees the spin density only along the direction that is being tested, so a tilt of the spins away from that direction has no exchange field.", "The finest k-mesh has 2,000 points. The directions' energies are summed on it by tetrahedra, which have no smearing but converge more slowly with the k-mesh. The density, the spin and orbital moments and the elements' shares have a Gaussian smearing of 0.1 eV. The PAW data and the cutoff, of 627 eV, are the defaults of the DFT code."]}, "run_times": {"this_property": ["r²SCAN single point (16 atoms, 250 k-points, spin-polarised): 46 s on 8 vCPUs (Intel Xeon).", "NumPy and SciPy, dipolar sum over the spin density: 8 s on 8 vCPUs (Intel Xeon).", "r²SCAN single point with force-theorem magnetic anisotropy, continued from the converged state (16 atoms, 250 k-points, 2,000-point k-mesh for the non-self-consistent bands, spin-polarised): 8.4 min on 8 vCPUs (Intel Xeon).", "Together these used 75 vCPU-minutes."]}}